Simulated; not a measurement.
{"formula": "MgTe", "space_group": "P6_3/mmc", "property": "point defect", "of": {"defect": "interstitial Mg"}, "method": {"name": "HSE06 supercell at one k-point, with the atoms held where r²SCAN+rVV10 left them after a search in PBEsol, and corrected for its size", "program": "VASP 6.6.1, with our DFT code for the band gap and the permittivities, and pydefect 0.10.1 for the correction", "known_error": "This sort of defect wasn't checked systematically, but donors' levels deeper than 0.1 eV were 0.3 eV from measured ones on average, and anion vacancies' 0.5 eV."}, "notes": ["Charges from +2 to 0 were calculated, in a supercell of 48 atoms whose images lie 10.8 Å apart. There, at one mean-value k-point, away from Γ, VASP relaxed six defect structures with PBEsol, and then, with r²SCAN+rVV10, the best at each charge that the defect held. A relaxation stops, often at its first step in the second functional, once it is predicted to gain under 4 meV more in the first or 8 meV in the second, and that gain is counted. One that runs out of steps may have up to 50 meV left. The size correction (after Kumagai and Oba) uses a static permittivity of 16.5 to 19.9 by axis.", "Only the nearest neighbours are listed, so longer bonds may be left out.", "A shallow level's depth isn't the hybrid's own, since the model takes its mass and permittivity from the study in r²SCAN.", "The remaining notes are on the crystal's structure and ground state.", "The gap in r²SCAN+rVV10 is typically 20 to 30% too narrow, by our tests.", "With spin–orbit coupling a gap in r²SCAN+rVV10 is usually too narrow, so it needn't be nearer the real one than the gap without."], "caution": "Some of these results are doubtful; see the notes after them.", "values": {"host_band_gap_eV": 1.51, "stable_charges": [2, 1, 0], "further_charges_may_be_stable": true, "transition_levels": [{"charges": "+2/+1", "above_valence_band_eV": 1.46, "below_conduction_band_eV": 0.05, "kind": "shallow donor"}, {"charges": "+1/0", "above_valence_band_eV": 1.5, "below_conduction_band_eV": 0.01, "kind": "shallow donor"}]}, "structure": {"cell": {"a": 4.191, "c": 6.839}, "sites": [["Mg", "2a", 0, 0, 0], ["Te", "2c", "1/3", "2/3", 0.25]], "relaxed_in": "r²SCAN+rVV10", "starting_structure": "a calculated one from the Open Quantum Materials Database"}, "ground_state": {"method": "r²SCAN+rVV10", "program": "our DFT code", "energy_above_hull_meV_per_atom": 23, "magnetic_order": "none"}, "notes_on_the_results": {"notes": ["VASP then ran HSE06 on two of the defect's structures and on the perfect cell, with the atoms held. Those are the states that were stable in r²SCAN or might become so, and the hybrid hasn't tested any other charge. The valence-band top is the perfect cell's highest level, moved by r²SCAN's step from its k-point to the true top, and the gap of 1.5 eV is HSE06's by our DFT code. These values leave out spin–orbit coupling, which narrows the ground state's gap by 0.25 eV.", "As the Fermi level rises through the gap, the defect's charge goes from +2 to +1, then 0. (+2/+1) is shallow: no deeper state of its electron was found, and a hydrogen-like model with a calculated band mass of 0.29 free-electron masses binds it by roughly 0.052 eV. (+1/0) is shallow: no deeper state of its electron was found, and a hydrogen-like model with a calculated band mass of 0.29 free-electron masses binds it by roughly 0.013 eV. No negative state was found to be stable in the gap.", "Counting from the valence-band top, the study from r²SCAN+rVV10's energies, in the same gap, has (+2/+1) shallow, about 0.052 eV from the conduction-band bottom by a hydrogen-like model; (+1/0) shallow, about 0.013 eV from the conduction-band bottom by a hydrogen-like model.", "At a charge of +2, it has 4 Te at 2.60 to 3.12 Å and 2 Mg at 3.17 Å.", "In HSE06 some of the charge is in a band at a charge of +1, so that state is left out.", "No run was made at a negative charge, since the search stops where PBEsol shows no level of the defect's own for more electrons, so such a state isn't ruled out.", "These further numbers aren't settled. A state at a charge of +1 isn't counted, since some of the charge is in a band. If it is counted, then by HSE06's own states, at +2 and +1, (+2/+1) lies 0.36 eV inside the conduction band. The energy of so spread an electron depends on the cell. At its one k-point, the perfect crystal's lowest empty level lies 0.81 eV above the conduction-band bottom, and the electron gains up to 0.10 eV by exchange with itself.", "The remaining notes are on the crystal's structure and ground state.", "The crystal lies 23 meV per atom above another structure of this formula, a measured one (COD 1538744) in space group P6_3mc."]}, "run_times": {"this_property": ["Our DFT code, r²SCAN single point, 2 runs (4 atoms): 4 s (144 k-points) and 6 s (486 k-points) on 4 vCPUs (AMD EPYC).", "Our DFT code, r²SCAN single point with band energies, 3 runs (4 atoms): from 3 s (144 k-points, bands at 21 k-points) to 7 s (144 k-points, bands at 65 k-points) on 4 vCPUs (AMD EPYC), summing to 15 s.", "Our DFT code, HSE06 single point with band energies (4 atoms, 196 k-points, bands at 2 k-points): 23 s on 16 vCPUs (AMD EPYC).", "Our DFT code, r²SCAN DFPT Γ-point phonons, permittivity and Born charges with their ground state (4 atoms, 196 k-points, 600-point k-mesh for the density and further k-points of its own for the field's response): 49 s on 4 vCPUs (AMD EPYC).", "pydefect, finite-size charge corrections, 7 runs: 2 to 3 s each on 4 vCPUs, summing to 16 s.", "Its runs, timed or not, include those on the perfect crystal, and the semilocal search for the defect's structures."]}}